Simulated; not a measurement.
{"formula": "La2Cu2O2TeS", "space_group": "P4mm", "property": "point defect", "of": {"defect": "Te vacancy"}, "method": {"name": "HSE06 supercell at one k-point, with the atoms held where r²SCAN left them after a search in PBEsol, and corrected for its size", "program": "VASP 6.6.1, with our DFT code for the band gap and the permittivities, and pydefect 0.10.1 for the correction", "known_error": "Seven anion vacancies' levels were 0.5 eV from measured ones on average."}, "notes": ["Charges from +2 to 0 were calculated, in a supercell of 64 atoms whose images lie 11.5 Å apart. There, at one mean-value k-point, away from Γ, VASP relaxed six defect structures with PBEsol, and then, with r²SCAN, the best at each charge that the defect held. A relaxation stops, often at its first step in the second functional, once it is predicted to gain under 4 meV more in the first or 8 meV in the second, and that gain is counted. One that runs out of steps may have up to 50 meV left. The size correction (after Kumagai and Oba) uses a static permittivity of 17 to 23 by axis.", "The remaining notes are on the crystal's structure and ground state.", "r²SCAN puts Cu's and Ag's filled d levels too high, so such a compound's gap is typically 0.6 to 1.1 eV too narrow, and can close.", "With spin–orbit coupling a gap in r²SCAN is usually too narrow, so it needn't be nearer the real one than the gap without."], "caution": "Some of these results are doubtful; see the notes after them.", "values": {"host_band_gap_eV": 2.3, "stable_charges": null, "transition_levels": [{"charges": "+2/0", "above_valence_band_eV": 0.47, "below_conduction_band_eV": 1.84}]}, "structure": {"cell": {"a": 4.075, "c": 9.011}, "sites": [["La", "1a", 0, 0, 0], ["La", "1b", 0.5, 0.5, 0.2725], ["Cu", "2c", 0.5, 0, 0.6798], ["O", "2c", 0.5, 0, 0.1371], ["Te", "1a", 0, 0, 0.488], ["S", "1b", 0.5, 0.5, 0.8194]], "relaxed_in": "r²SCAN", "starting_structure": "a calculated one from the Open Quantum Materials Database"}, "ground_state": {"method": "r²SCAN", "program": "our DFT code", "energy_above_hull_meV_per_atom": 25, "magnetic_order": "none"}, "notes_on_the_results": {"notes": ["VASP then ran HSE06 on three of the defect's structures and on the perfect cell, with the atoms held. Those are the states that were stable in r²SCAN or might become so, and the hybrid hasn't tested any other charge. The valence-band top is the perfect cell's highest level, moved by r²SCAN's step from its k-point to the true top, and the gap of 2.3 eV is HSE06's by our DFT code. These values leave out spin–orbit coupling, which narrows the ground state's gap by 0.13 eV.", "The study in r²SCAN has these doubts. A separate search, for the crystal's doping limits, found this defect lower, with a formation energy at the valence-band top of 3.86 eV at a charge of −1, 5.85 eV at −2 and 8.14 eV at −3. So which charges are stable isn't settled, nor is any level or energy that this undercuts. The hybrid ran only on its structures, so a level beside a charge of −1, −2 and −3 isn't settled here either.", "As the Fermi level rises through the gap, the defect's charge seems to go from +2 to 0. (+2/0) lies 0.47 eV above the valence-band top and 1.84 eV below the conduction-band bottom. It takes more than one electron at once, but there the charge +1 lies 0.05 eV higher, so near that a negative U isn't shown. No negative state was found to be stable in the gap.", "Counting from the valence-band top, the study from r²SCAN's energies, in the same gap, has (+2/0) at 0.43 eV.", "At a charge of +2, its 4 nearest Cu (at first 2.67 Å away) move about 0.35 Å outwards. At a charge of 0, its 4 nearest Cu (at first 2.67 Å away) move about 0.4 Å inwards.", "Much of the conduction-band bottom lies on La, whose 4f levels r²SCAN misplaces, so the defect's levels are less sure than usual. No run was made at a negative charge, since the search stops where PBEsol shows no level of the defect's own for more electrons, so such a state isn't ruled out."]}, "run_times": {"this_property": ["Our DFT code, r²SCAN single point (8 atoms, 64 k-points): 10 s on 4 vCPUs (AMD EPYC).", "Our DFT code, HSE06 single point with band energies (8 atoms, 64 k-points, bands at 1 k-point): 45 s on 16 vCPUs (AMD EPYC).", "Our DFT code, r²SCAN single point with band energies (8 atoms, 128 k-points, bands at 4 k-points): 12 s on 4 vCPUs (AMD EPYC).", "Our DFT code, r²SCAN DFPT Γ-point phonons, permittivity and Born charges with their ground state (8 atoms, 100 k-points, 324-point k-mesh for the density and further k-points of its own for the field's response): 37 s on 16 vCPUs (AMD EPYC).", "pydefect, finite-size charge corrections, 8 runs: 2 s each on 4 vCPUs, summing to 16 s.", "Its runs, timed or not, include those on the perfect crystal, and the semilocal search for the defect's structures."]}}